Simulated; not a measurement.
{"formula": "Bi2Mg4O9", "space_group": "P-3c1", "property": "point defect", "of": {"defect": "Bi on Mg's site", "site": ["Mg", "4d", "1/3", "2/3", 0.0166]}, "method": {"name": "HSE06 supercell at one k-point, with the atoms held where r²SCAN left them after a search in PBEsol, and corrected for its size", "program": "VASP 6.6.1, with our DFT code for the band gap and the permittivities, and pydefect 0.10.1 for the correction", "known_error": "This sort of defect wasn't checked systematically, but donors' levels deeper than 0.1 eV were 0.3 eV from measured ones on average, and anion vacancies' 0.5 eV."}, "notes": ["Charges from +3 to +1 were calculated, in a supercell of 120 atoms whose images lie 10.6 Å apart. There, at one mean-value k-point, away from Γ, VASP relaxed twelve defect structures with PBEsol, and then, with r²SCAN, the best at each charge that the defect held. A relaxation stops, often at its first step in the second functional, once it is predicted to gain under 4 meV more in the first or 8 meV in the second, and that gain is counted. One that runs out of steps may have up to 50 meV left. The size correction (after Kumagai and Oba) uses a static permittivity of 9.8 to 13.7 by axis. Of two sites it is on the one that is lowest at a charge of +3, by 0.42 eV in PBEsol. Its other charges were started only there, and on another site its levels may differ.", "Only the nearest neighbours are listed, so longer bonds may be left out.", "The remaining notes are on the crystal's structure and ground state.", "The gap in r²SCAN is typically 20 to 30% too narrow, by our tests."], "caution": "Some of these results are doubtful; see the notes after them.", "values": {"host_band_gap_eV": 2.85, "stable_charges": [3, 2, 1, 0], "further_charges_may_be_stable": true, "transition_levels": [{"charges": "+3/+2", "above_valence_band_eV": 1.51, "below_conduction_band_eV": 1.34}, {"charges": "+2/+1", "above_valence_band_eV": 1.65, "below_conduction_band_eV": 1.2}, {"charges": "+1/0", "above_valence_band_eV": 2.81, "below_conduction_band_eV": 0.04, "kind": "shallow donor"}]}, "structure": {"cell": {"a": 5.287, "c": 14.23}, "sites": [["Bi", "4c", 0, 0, 0.1406], ["Mg", "4d", "1/3", "2/3", 0.0166], ["Mg", "4d", "1/3", "2/3", 0.3124], ["O", "6f", 0.2966, 0, 0.25], ["O", "12g", 0.0298, 0.3704, 0.9163]], "relaxed_in": "r²SCAN", "starting_structure": "a calculated one from the Alexandria database"}, "ground_state": {"method": "r²SCAN", "program": "our DFT code", "energy_above_hull_meV_per_atom": 0, "magnetic_order": "none"}, "notes_on_the_results": {"notes": ["VASP then ran HSE06 on three of the defect's structures and on the perfect cell, with the atoms held. Those are the states that were stable in r²SCAN or might become so, and the hybrid hasn't tested any other charge. The valence-band top is the perfect cell's highest level, moved by r²SCAN's step from its k-point to the true top, and the gap of 2.8 eV is HSE06's by our DFT code. These values leave out spin–orbit coupling, which widens the ground state's gap by 0.04 eV.", "As the Fermi level rises through the gap, the defect's charge goes from +3 to +2, then +1, then 0. (+3/+2) lies 1.51 eV above the valence-band top and 1.34 eV below the conduction-band bottom. (+2/+1) lies 1.65 eV above the valence-band top and 1.20 eV below the conduction-band bottom. (+1/0) is shallow: no supercell had that charge, and a hydrogen-like model with a calculated band mass of 0.33 free-electron masses binds it by roughly 0.038 eV. No negative state was found to be stable in the gap.", "Counting from the valence-band top, the study from r²SCAN's energies, in the same gap, has (+3/+2) at 1.60 eV; (+2/+1) at 1.81 eV; (+1/0) shallow, about 0.038 eV from the conduction-band bottom by a hydrogen-like model.", "At a charge of +3, it has 6 O at 2.09 to 2.13 Å, where Mg had 6 O at 2.06 to 2.13 Å. At a charge of +2, with one unpaired electron and 84% of the atoms' spin on six O and one Bi, it has 6 O at 2.18 to 2.22 Å, where Mg had 6 O at 2.06 to 2.13 Å. At a charge of +1, it has 6 O at 2.24 to 2.30 Å, where Mg had 6 O at 2.06 to 2.13 Å.", "No run was made at a charge of 0, so a deeper state there isn't ruled out. No run was made at a negative charge, since the search stops where PBEsol shows no level of the defect's own for more electrons, so such a state isn't ruled out. No search was made for a distortion that traps its electron on the host's atoms, and one so light is taken to stay free.", "A shallow level's depth isn't the hybrid's own, since the model takes its mass and permittivity from the study in r²SCAN. The charge +2 is stable by only 0.07 eV, which is within this method's error, so it may not be stable at all. In such a compound of Bi, HSE06's gap may be too wide as well as too narrow, and the levels' depths err with it."]}, "run_times": {"this_property": ["Our DFT code, HSE06 single point with band energies (30 atoms, 36 k-points, bands at 1 k-point): 78 s on 16 vCPUs (AMD EPYC).", "Our DFT code, r²SCAN single point with band energies (30 atoms, 72 k-points, bands at 4 k-points): 20 s on 4 vCPUs (AMD EPYC).", "Our DFT code, r²SCAN DFPT Γ-point phonons, permittivity and Born charges with their ground state (30 atoms, 50 k-points, further k-points of its own for the field's response): 2.0 min on 16 vCPUs (AMD EPYC).", "pydefect, finite-size charge corrections, 18 runs: 2 to 3 s each on 4 vCPUs (AMD EPYC), summing to 42 s.", "Its runs, timed or not, include those on the perfect crystal, and the semilocal search for the defect's structures."]}}